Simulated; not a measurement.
{"title": "Selective deposition: binding and first reactions of AsH₃ [arsine] on amorphous Si₂N₂O with 1.7 NH₂, 3.4 OH and 3.4 NH per nm²", "notation": "A star marks what is bound to the surface.", "series": [{"series": "Selective deposition: AsH₃ [arsine] on each surface", "what_changes": "the surface"}, {"series": "Selective deposition: each precursor on amorphous Si₂N₂O with 1.7 NH₂, 3.4 OH and 3.4 NH per nm²", "what_changes": "the precursor"}], "method": {"slab": "The slab was cut from a glass that learned NEP potentials quenched from the melt, and that r²SCAN+rVV10 relaxed to zero stress. Its lower part is held, and the cut bonds there are capped with H. The learned PET-MAD-S 1.6 annealed both the glass and the slab's top, and r²SCAN+rVV10 then chose among several forms. For this record DFT relaxed all but the 43 held atoms of the slab's 115 (Si₃₅N₃₈H₂₄O₁₈), in a periodic cell of 10.92 by 10.79 Å at 90° (1.18 nm²) that is 27.5 Å high.", "dft": "Plane-wave PAW DFT, with a cutoff of 540 eV (around which the plane waves fade out), the Γ point alone, Gaussian smearing of 0.01 eV and a dipole correction. Each gas is one molecule in a box, at the same cutoff. Structures were converged on r²SCAN+rVV10's own forces, to 0.03 eV/Å unless a doubt says otherwise, by our optimiser, in which a learned potential only chooses the next point. Each energy is then a single point with a search for lower electronic states, magnetic ones included. The values in HSE06-D3(BJ), optB88-vdW, rev-vdW-DF2 and ωB97M-V are such single points on r²SCAN+rVV10's structures, and not those methods' own minima or saddles.", "search_for_poses": "Poses of the whole molecule were proposed by the learned potential PET-MAD-S 1.6.0 and another learned potential, from 208 starts and by brief heating. DFT relaxed 6 of the lowest. The bound state is the lowest that stayed whole, of those and of the reactions' own starts, and a lower one may exist.", "search_for_reactions": "The sorts of reaction were chosen by rule, from the molecule's groups and the face's sites. Each was searched with the potential PET-MAD (PET-MAD-S 1.6, learned from r²SCAN without spin), with D3(BJ) added, from many docked starts at a few sites of each kind and from the lowest poses, by climbing from half-made bonds and by driving them. A second search with a learned potential proposed further paths. DFT followed the likeliest paths of the likeliest sorts, going by their tops and by how firmly their products are held. A product is its own path's, and a lower one may lie at another site. A saddle has a negative curvature in DFT, and was followed down on both sides. No barrier was searched for between the gas, the bound state and a path's own start. A lower path, or another reaction altogether, may exist.", "warnings": "The optimiser's points go through the program's interface for dynamics, which can warn of a trajectory's energy whenever the search jumps to an unrelated structure. A real change of electronic state at a given structure shows against its single point, and is then listed as a doubt.", "states": "All of these are r²SCAN+rVV10's, unless a key names another method. An atom's number is its place in the cell, and a bonded neighbour is any atom within about 1.3 times the sum of the covalent radii, which at a saddle can be a mere contact. Energies count from the surface before the step, with any arriving gas far away. An imaginary wavenumber is from DFT's curvature along a direction that the optimiser's model gave, so its size is a lower limit. A slab's gap and edges are those of the whole thin slab at its k-points, surface states and underside included, so they aren't the material's own. Where a molecule has no bound empty level, its LUMO is a state of its box. The dipole is the whole cell's, and is positive where its positive end is on top. Lists of vibrations hold the other atoms still, and so can give a smaller imaginary one. Positions are those of the molecule and the atoms that hold it, with the vacuum along +z."}, "known_errors": ["This method's transition states missed our check against measurements: r²SCAN+rVV10 put 18 of 19, mostly of small molecules on silicon and metals, lower against the gas than experiments do, and was off by 0.38 eV on average (76% of their mean size, or 3.7 decades in a rate at 250 °C), and rev-vdW-DF2 by 0.30 eV (59%). A second check judged r²SCAN+rVV10's mean errors by pass marks that we fixed beforehand. Its measurements are mostly of small molecules, and its desorptions mostly of weakly bound ones, near 200 K. The 55 free-energy barriers to desorption from metals were 22% off, mostly too high, which passes, but is no better than guessing one value for all (rev-vdW-DF2 was 30% off, mostly too low, and misses). Without Au and Ag r²SCAN+rVV10's error is 32%, which would miss. The 31 on bare oxides and graphite were 18% off, which passes (rev-vdW-DF2 was 29% off, and misses). The 20 prefactors of desorption were 1.5 decades off, mostly too high, which only just passes, but is no better than guessing one value for all. The 16 free-energy barriers to a first reaction on metals were 26% off, mostly too low, which misses (rev-vdW-DF2 was 26% off, mostly too low, and misses). The 14 free-energy barriers to a layer's decomposition on metals were 51% off, mostly too high, which misses, and is no better than guessing one value for all (rev-vdW-DF2 was 50% off, and misses). The worst was four times too high, in a perfect layer that left its fragments no free site, and 3 more layers gave no value. The 10 chances that a precursor reacts at a collision were 4.2 decades off, too high in 8, which misses, and is no better than guessing one value for all (rev-vdW-DF2 was 4.0 decades off, too high in 8, and misses). About half of those references are our estimates from the dose that saturates a face, whereas the calculation is for its best site. The 12 chances that H₂ or CH₄ reacts at a collision with a metal were 1.6 decades off, too high in 12, which passes (rev-vdW-DF2 was 1.0 decades off, too high in 10, and passes). The 43 full layers' densities were 27% off, which misses. On metals the outcome was right for 42 of 43 molecules that react on heating, and 18 of 27 that leave whole, which misses. Another 5 of its slowest cases hadn't ended. No rate was checked for a precursor of Mo, Ru or Hf, on a native oxide, or for any precursor on a layer.", "In r²SCAN+rVV10, 39 bound states moved by 0.02 eV on average (1% of the binding), and by 0.2 eV at most. The tops of 34 fastest reactions moved by 0.11 eV (11% of the barrier): four were lower by 0.1 to 0.5 eV, and three were higher, the worst by 0.8 and 1.2 eV. Once a slower reaction's top fell by 0.5 eV, which made it the fastest. Both searches share their potentials and their rules for sites, so they can miss the same path.", "Outside the rates, energies are electronic ones, extrapolated to no smearing, with no zero-point, thermal or entropy terms and no spin–orbit coupling. They hold for this slab and coverage, and the slab's size wasn't varied for this case.", "The face is one ideal slab, without steps, defects or impurities other than any that its description names, and it carries one such molecule in each cell.", "These are calculated steps on ideal slabs, and no forecast of whether or where a film grows, even where the methods agree. A rule that we built on such steps called 22 of 50 published cases of selective deposition rightly (44%), where always saying “no selectivity” gets 25.", "The Si₂N₂O slab isn't in its lowest form. The values here count from the slab as it was prepared, unless they say otherwise."], "doubts": ["This is one patch of 1.2 nm² of one glass, whose sites differ from each other and from other patches'. Its top has tetrahedra that share an edge, which may be unusually reactive."], "binding": {"value": {"quantity": "adsorption energy, which is negative where it binds. With its sign turned it's the barrier to desorption, if none lies in the way of adsorption", "eV": {"r²SCAN+rVV10": -0.33, "HSE06-D3(BJ)": -0.39, "optB88-vdW": -0.35, "rev-vdW-DF2": -0.26, "ωB97M-V": -0.35}, "agreement": "The slab's 5 methods with dispersion agree on the sign, and span 0.13 eV, or 39% of r²SCAN+rVV10's value."}, "relaxed_poses_above_the_lowest_in_r²SCAN+rVV10_eV": "0.00, 0.00, 0.02, 0.02, 0.07, 0.07. These are the relaxations' own energies, before any search for a lower magnetic state.", "held_by": "no bond or hydrogen bond, going by distances", "shortest_distances_Å": {"its As to the face's H": 2.88}, "states": {"the surface alone": {"bonded_neighbours_Å": {"O111": "H112 0.97, Si82 1.62", "H114": "N113 1.01"}, "bader_charges_e": {"O111": -1.47, "H114": 0.39}, "gap_eV": {"r²SCAN+rVV10": 4.45, "HSE06-D3(BJ)": 5.21}, "band_edges_from_the_vacuum_eV": {"r²SCAN+rVV10": {"highest_filled": -5.58, "lowest_empty": -1.13}, "HSE06-D3(BJ)": {"highest_filled": -6.24, "lowest_empty": -1.03}}, "dipole_e_Å": -0.1}, "the free molecule": {"bonded_neighbours_Å": {"As116": "H118 1.52, H119 1.52, H117 1.52"}, "bader_charges_e": {"As116": 0.75}, "homo_lumo_gap_eV": {"r²SCAN+rVV10": 6.8, "HSE06-D3(BJ)": 6.86}}, "the bound molecule": {"bonded_neighbours_Å": {"O111": "H112 0.97, Si82 1.63", "H114": "N113 1.01", "As116": "H117 1.51, H118 1.51, H119 1.52"}, "bader_charges_e": {"O111": -1.48, "H114": 0.4, "As116": 0.76, "sum over the atoms from the gas": 0.02}, "gap_eV": {"r²SCAN+rVV10": 4.43, "HSE06-D3(BJ)": 5.17}, "dipole_e_Å": -0.11}}, "vibrations": {"method": "r²SCAN+rVV10, harmonic, with imaginary wavenumbers written as negative", "moving_atoms": "H3As", "zero_point_energy_less_the_reactants_eV": 0.04, "wavenumbers_per_cm": [2234, 2211, 2193, 1013, 1008, 919, 233, 198, 138, 48, 42, 32]}, "positions_Å": "Si82 2.24 5.01 15.46; O111 2.81 4.14 16.72; H112 3.34 3.38 16.44; N113 6.33 2.16 17.06; H114 6.02 2.85 17.73; As116 5.32 5.59 18.27; H117 5.16 6.09 16.85; H118 4.01 6.19 18.71; H119 6.12 6.82 18.67"}, "reactions": [{"sort": "loss of a proton from its As–H to the face's N or O", "equation": "AsH₃ → AsH₂* + H*, with the H going to the face's N or O, opening one of the face's Si–N bonds", "reacting_bonds": {"where_the_path's_search_began": "with the molecule's H brought to an NH bonded to two Si, and its As to a Si atom bonded to one N and three O, across the bond between those", "bonds_to_form": ["H118–N83", "As116–Si80"], "bonds_to_break": ["As116–H118", "N83–Si80"]}, "outcome": "One saddle was found on the path. The product has a lower form, which a learned potential found and DFT relaxed, and the way to it wasn't calculated. The reaction energy is that form's.", "values": [{"quantity": "barrier, from the bound molecule to the highest saddle", "eV": {"r²SCAN+rVV10": 1.76, "HSE06-D3(BJ)": 1.73, "optB88-vdW": 1.75, "rev-vdW-DF2": 1.68, "ωB97M-V": 1.88}, "agreement": "The slab's 5 methods with dispersion span 0.20 eV, or 11% of r²SCAN+rVV10's value."}, {"quantity": "energy of the highest saddle, from the reactants apart", "eV": {"r²SCAN+rVV10": 1.43, "HSE06-D3(BJ)": 1.35, "optB88-vdW": 1.4, "rev-vdW-DF2": 1.42, "ωB97M-V": 1.53}, "agreement": "The slab's 5 methods with dispersion agree on the sign, and span 0.18 eV, or 13% of r²SCAN+rVV10's value."}, {"quantity": "reaction energy with all the products on the surface, from the reactants apart", "eV": {"r²SCAN+rVV10": -0.14, "HSE06-D3(BJ)": -0.26, "optB88-vdW": -0.2, "rev-vdW-DF2": -0.12, "ωB97M-V": -0.13}, "agreement": "The slab's 5 methods with dispersion agree on the sign, and span 0.14 eV, or 100% of r²SCAN+rVV10's value."}], "states": [{"state": "the path's start", "is": "a minimum", "energy_eV": -0.18, "lengths_Å": {"H118–N83": 3.44, "As116–Si80": 4.24, "As116–H118": 1.51, "N83–Si80": 1.73}, "bonded_neighbours_Å": {"Si80": "O109 1.61, O71 1.62, O68 1.64, N83 1.73", "N83": "H100 1.01, Si72 1.71, Si80 1.73", "As116": "H119 1.51, H118 1.51, H117 1.52", "H118": "As116 1.51"}, "bader_charges_e": {"Si80": 3.31, "N83": -2.0, "As116": 0.76, "H118": -0.24, "sum over the atoms from the gas": 0.03}, "gap_eV": {"r²SCAN+rVV10": 4.34, "HSE06-D3(BJ)": 4.96}, "dipole_e_Å": 0.1}, {"state": "the saddle", "is": "a saddle", "energy_eV": 1.43, "lengths_Å": {"H118–N83": 1.03, "As116–Si80": 3.09, "As116–H118": 2.8, "N83–Si80": 1.92}, "angles_deg": {"As116–H118–N83": 123, "Si80–N83–H118": 105, "H118–As116–Si80": 48, "N83–Si80–As116": 84}, "imaginary_wavenumber_per_cm": 85, "bonded_neighbours_Å": {"Si80": "O109 1.62, O71 1.63, O68 1.63, N83 1.92", "N83": "H100 1.03, H118 1.03, Si72 1.86, Si80 1.92", "As116": "H119 1.52, H117 1.52", "H118": "N83 1.03"}, "bader_charges_e": {"Si80": 3.19, "N83": -1.7, "As116": -0.05, "H118": 0.44, "sum over the atoms from the gas": -0.16}, "gap_eV": {"r²SCAN+rVV10": 3.34, "HSE06-D3(BJ)": 3.83}, "dipole_e_Å": -0.38}, {"state": "the path's end", "is": "a minimum", "energy_eV": 0.19, "lengths_Å": {"H118–N83": 1.01, "As116–Si80": 2.37, "As116–H118": 2.67, "N83–Si80": 3.64}, "bonded_neighbours_Å": {"Si80": "O109 1.62, O68 1.64, O71 1.65, As116 2.37", "N83": "H118 1.01, H100 1.01, Si72 1.69", "As116": "H119 1.51, H117 1.52, Si80 2.37", "H118": "N83 1.01"}, "bader_charges_e": {"Si80": 2.86, "N83": -1.62, "As116": 0.11, "H118": 0.39, "sum over the atoms from the gas": 0.05}, "gap_eV": {"r²SCAN+rVV10": 4.42, "HSE06-D3(BJ)": 5.16}, "dipole_e_Å": -0.04}, {"state": "the settled product", "bonded_neighbours_Å": {"Si80": "O109 1.61, O68 1.64, O71 1.65, As116 2.37", "N83": "H118 1.01, H100 1.01, Si72 1.70", "As116": "H119 1.52, H117 1.54, Si80 2.37", "H118": "N83 1.01"}, "bader_charges_e": {"Si80": 2.79, "N83": -1.6, "As116": 0.23, "H118": 0.4}, "gap_eV": {"r²SCAN+rVV10": 4.52, "HSE06-D3(BJ)": 5.32}, "dipole_e_Å": -0.18}], "vibrations_at_its_top": {"method": "r²SCAN+rVV10, harmonic, with imaginary wavenumbers written as negative", "moving_atoms": "H5AsNO", "zero_point_energy_less_the_reactants_eV": 0.14, "wavenumbers_per_cm": [3601, 3363, 3282, 2163, 2141, 1536, 1086, 1051, 990, 927, 745, 666, 580, 524, 471, 466, 358, 283, 222, 167, 99, 84, 47, -23]}, "positions_Å": {"the saddle": "O68 -0.15 2.17 14.26; O71 0.00 -0.30 14.17; Si72 3.25 1.12 14.38; Si80 0.12 0.91 15.26; N83 1.97 0.60 15.63; H100 2.01 -0.41 15.83; O109 -0.94 0.33 16.34; As116 0.18 2.52 17.89; H117 1.18 1.64 18.63; H118 2.16 1.10 16.51; H119 0.80 3.80 18.40", "the settled product": "O68 -0.47 2.31 14.08; O71 -0.13 -0.12 14.35; Si72 3.28 1.03 14.51; Si80 -0.64 1.17 15.25; N83 2.57 0.33 15.88; H100 2.07 -0.55 15.79; O109 -2.16 0.95 15.75; As116 0.42 1.66 17.30; H117 -0.96 1.96 17.89; H118 3.18 0.28 16.69; H119 0.28 0.19 17.66"}}, {"sort": "exchange of its H with the face's N–H", "equation": "N–H* + AsH₃ → N–AsH₂* + H₂", "reacting_bonds": {"where_the_path's_search_began": "at an NH₂ bonded to one Si, with that group's own hydrogen", "bonds_to_form": ["H114–H117", "As116–N113"], "bonds_to_break": ["N113–H114", "As116–H117"]}, "outcome": "One saddle was found on the path.", "values": [{"quantity": "barrier, from the bound molecule to the highest saddle", "eV": {"r²SCAN+rVV10": 2.23, "HSE06-D3(BJ)": 2.23, "optB88-vdW": 2.06, "rev-vdW-DF2": 2.03, "ωB97M-V": 2.39}, "agreement": "The slab's 5 methods with dispersion span 0.36 eV, or 16% of r²SCAN+rVV10's value."}, {"quantity": "energy of the highest saddle, from the reactants apart", "eV": {"r²SCAN+rVV10": 1.91, "HSE06-D3(BJ)": 1.84, "optB88-vdW": 1.71, "rev-vdW-DF2": 1.77, "ωB97M-V": 2.04}, "agreement": "The slab's 5 methods with dispersion agree on the sign, and span 0.33 eV, or 17% of r²SCAN+rVV10's value."}, {"quantity": "reaction energy with all the products on the surface, from the reactants apart", "eV": {"r²SCAN+rVV10": 0.41, "HSE06-D3(BJ)": 0.36, "optB88-vdW": 0.28, "rev-vdW-DF2": 0.39, "ωB97M-V": 0.39}, "agreement": "The slab's 5 methods with dispersion agree on the sign, and span 0.13 eV, or 32% of r²SCAN+rVV10's value."}, {"quantity": "reaction energy with the by-product in the gas, from the reactants apart", "eV": {"r²SCAN+rVV10": 0.44, "HSE06-D3(BJ)": 0.39, "optB88-vdW": 0.3, "rev-vdW-DF2": 0.39, "ωB97M-V": 0.43}, "agreement": "The slab's 5 methods with dispersion agree on the sign, and span 0.14 eV, or 32% of r²SCAN+rVV10's value."}, {"quantity": "desorption energy of the by-product, which includes the surface's relaxation afterwards, with no barrier searched for", "eV": {"r²SCAN+rVV10": 0.02, "HSE06-D3(BJ)": 0.03, "optB88-vdW": 0.02, "rev-vdW-DF2": 0.0, "ωB97M-V": 0.04}, "agreement": "The slab's 5 methods with dispersion span 0.04 eV."}], "states": [{"state": "the saddle", "is": "a saddle", "energy_eV": 1.91, "lengths_Å": {"H114–H117": 1.94, "As116–N113": 2.07, "N113–H114": 1.03, "As116–H117": 1.96}, "angles_deg": {"N113–H114–H117": 104, "As116–H117–H114": 78, "H114–N113–As116": 99, "H117–As116–N113": 73}, "imaginary_wavenumber_per_cm": 91, "bonded_neighbours_Å": {"N113": "H115 1.02, H114 1.03, Si84 1.79, As116 2.07", "H114": "N113 1.03", "As116": "H119 1.52, H118 1.62, H117 1.96, N113 2.07", "H117": "As116 1.96"}, "bader_charges_e": {"N113": -1.47, "H114": 0.42, "As116": 0.98, "H117": -0.48}, "gap_eV": {"r²SCAN+rVV10": 3.28, "HSE06-D3(BJ)": 3.93}, "dipole_e_Å": -0.24}, {"state": "the path's end", "is": "a minimum", "energy_eV": 0.41, "lengths_Å": {"H114–H117": 0.75, "As116–N113": 1.87, "N113–H114": 2.67, "As116–H117": 3.52}, "bonded_neighbours_Å": {"N113": "H115 1.01, Si84 1.71, As116 1.87", "H114": "H117 0.75", "As116": "H119 1.52, H118 1.52, N113 1.87", "H117": "H114 0.75"}, "bader_charges_e": {"N113": -1.69, "H114": 0.0, "As116": 1.02, "H117": 0.0}, "gap_eV": {"r²SCAN+rVV10": 4.41, "HSE06-D3(BJ)": 5.28}, "dipole_e_Å": -0.09}, {"state": "the surface after the step", "is": "a minimum", "lengths_Å": {"As116–N113": 1.86}, "bonded_neighbours_Å": {"N113": "H115 1.01, Si84 1.71, As116 1.86", "As116": "H119 1.52, H118 1.53, N113 1.86"}, "bader_charges_e": {"N113": -1.68, "As116": 1.03}, "gap_eV": {"r²SCAN+rVV10": 4.2, "HSE06-D3(BJ)": 5.01}, "band_edges_from_the_vacuum_eV": {"r²SCAN+rVV10": {"highest_filled": -5.51, "lowest_empty": -1.32}, "HSE06-D3(BJ)": {"highest_filled": -6.17, "lowest_empty": -1.15}}, "dipole_e_Å": -0.05}]}, {"sort": "exchange of its H with the face's O–H", "equation": "O–H* + AsH₃ → O–AsH₂* + H₂", "reacting_bonds": {"where_the_path's_search_began": "at an OH bonded to one Si, with that group's own hydrogen", "bonds_to_form": ["H105–H117", "As116–O104"], "bonds_to_break": ["O104–H105", "As116–H117"]}, "outcome": "One saddle was found on the path. The product has a lower form, which a learned potential found and DFT relaxed, and the way to it wasn't calculated.", "values": [{"quantity": "barrier, from the bound molecule to the highest saddle", "eV": {"r²SCAN+rVV10": 2.45, "HSE06-D3(BJ)": 2.45, "optB88-vdW": 2.25, "rev-vdW-DF2": 2.23, "ωB97M-V": 2.6}, "agreement": "The slab's 5 methods with dispersion span 0.37 eV, or 15% of r²SCAN+rVV10's value."}, {"quantity": "energy of the highest saddle, from the reactants apart", "eV": {"r²SCAN+rVV10": 2.13, "HSE06-D3(BJ)": 2.06, "optB88-vdW": 1.9, "rev-vdW-DF2": 1.96, "ωB97M-V": 2.25}, "agreement": "The slab's 5 methods with dispersion agree on the sign, and span 0.35 eV, or 16% of r²SCAN+rVV10's value."}, {"quantity": "reaction energy with all the products on the surface, from the reactants apart", "eV": {"r²SCAN+rVV10": 0.36, "HSE06-D3(BJ)": 0.32, "optB88-vdW": 0.18, "rev-vdW-DF2": 0.32, "ωB97M-V": 0.33}, "agreement": "The slab's 5 methods with dispersion agree on the sign, and span 0.18 eV, or 50% of r²SCAN+rVV10's value."}, {"quantity": "reaction energy with the by-product in the gas, from the reactants apart", "eV": {"r²SCAN+rVV10": 0.4, "HSE06-D3(BJ)": 0.38, "optB88-vdW": 0.21, "rev-vdW-DF2": 0.33, "ωB97M-V": 0.38}, "agreement": "The slab's 5 methods with dispersion agree on the sign, and span 0.19 eV, or 48% of r²SCAN+rVV10's value."}, {"quantity": "the same, with the product in its settled form", "eV": {"r²SCAN+rVV10": 0.29, "HSE06-D3(BJ)": 0.26, "optB88-vdW": 0.13, "rev-vdW-DF2": 0.25, "ωB97M-V": 0.28}, "agreement": "The slab's 5 methods with dispersion agree on the sign, and span 0.16 eV, or 55% of r²SCAN+rVV10's value."}, {"quantity": "desorption energy of the by-product, which includes the surface's relaxation afterwards, with no barrier searched for", "eV": {"r²SCAN+rVV10": 0.04, "HSE06-D3(BJ)": 0.06, "optB88-vdW": 0.03, "rev-vdW-DF2": 0.01, "ωB97M-V": 0.05}, "agreement": "The slab's 5 methods with dispersion agree on the sign, and span 0.05 eV, about a value near zero."}], "states": [{"state": "the saddle", "is": "a saddle", "energy_eV": 2.13, "lengths_Å": {"H105–H117": 1.36, "As116–O104": 2.01, "O104–H105": 1.04, "As116–H117": 2.04}, "angles_deg": {"O104–H105–H117": 128, "As116–H117–H105": 79, "H105–O104–As116": 88, "H117–As116–O104": 64}, "imaginary_wavenumber_per_cm": 612, "bonded_neighbours_Å": {"O104": "H105 1.04, Si75 1.70, As116 2.01", "H105": "O104 1.04", "As116": "H119 1.52, H118 1.56, O104 2.01", "H117": "none"}, "bader_charges_e": {"O104": -1.41, "H105": 0.57, "As116": 1.06, "H117": -0.45}, "gap_eV": {"r²SCAN+rVV10": 3.5, "HSE06-D3(BJ)": 4.17}, "dipole_e_Å": -0.18}, {"state": "the path's end", "is": "a minimum", "energy_eV": 0.36, "lengths_Å": {"H105–H117": 0.75, "As116–O104": 1.81, "O104–H105": 2.41, "As116–H117": 3.17}, "bonded_neighbours_Å": {"O104": "Si75 1.64, As116 1.81", "H105": "H117 0.75", "As116": "H118 1.53, H119 1.54, O104 1.81", "H117": "H105 0.75"}, "bader_charges_e": {"O104": -1.45, "H105": 0.04, "As116": 1.16, "H117": -0.03}, "gap_eV": {"r²SCAN+rVV10": 4.29, "HSE06-D3(BJ)": 5.14}, "dipole_e_Å": -0.04}, {"state": "the surface after the step", "is": "a minimum", "lengths_Å": {"As116–O104": 1.8}, "bonded_neighbours_Å": {"O104": "Si75 1.64, As116 1.80", "As116": "H118 1.53, H119 1.54, O104 1.80"}, "bader_charges_e": {"O104": -1.45, "As116": 1.16}, "gap_eV": {"r²SCAN+rVV10": 4.17, "HSE06-D3(BJ)": 5.03}, "band_edges_from_the_vacuum_eV": {"r²SCAN+rVV10": {"highest_filled": -5.5, "lowest_empty": -1.34}, "HSE06-D3(BJ)": {"highest_filled": -6.14, "lowest_empty": -1.11}}, "dipole_e_Å": -0.04}, {"state": "the settled product", "bonded_neighbours_Å": {"O104": "Si75 1.63, As116 1.79", "As116": "H119 1.53, H118 1.53, O104 1.79"}, "bader_charges_e": {"O104": -1.46, "As116": 1.18}, "gap_eV": {"r²SCAN+rVV10": 4.15, "HSE06-D3(BJ)": 5.11}, "dipole_e_Å": -0.07}]}], "rates": {"about": "Rates are by transition-state theory, from each named method's energies on r²SCAN+rVV10's structures, with a value for each temperature. The spread is the range of the methods' logarithms. rev-vdW-DF2 and optB88-vdW are close kin, so their agreement shows little. Gases are ideal, with their translation, rigid rotation, symmetry number and spin. Calculated vibrations are r²SCAN+rVV10's harmonic ones, of the whole molecule and of the surface's light atoms that it engages. A small imaginary one counts as real, and any under 50 cm⁻¹ is raised to that. Estimated vibrations come from a rule of ours, which turns a gas's rigid motions into soft vibrations and is fitted to calculated ones, so their prefactors are only typical ones. On 919 calculated states, most of them outside that fit, it misses the free energy's thermal part by 12% on average (about 13-fold in a rate at 280 °C), and by far more with bulky ligands, so it's shifted to match a like calculated state where there is one. Every site is taken to cover 0.2 nm², to match the calculated one, to ignore its neighbours and to trap each molecule that strikes it while it's empty. Desorption follows from that by detailed balance. “At once” marks a constant over kT/h, about 10¹³ s⁻¹, where this theory fails and no spread is given. A reaction's rate is how fast an unreacted site is converted for good, if that were its only reaction. A product can fall back until its by-product leaves, or until a further step uses it up, which is assumed to take a second. Only the time that a site spends unreacted is counted, so a rate can exceed that step's. The rate includes the wait for a molecule, so it can't exceed the collisions, and methods that all reach that limit may still differ on the barrier. Tunnelling, other conformers and a weakly bound molecule's free gliding are left out, so the spread isn't the whole error. These are single steps on an ideal face, and not rates of growth.", "celsius": [150, 250, 350, 450], "gas_pressure_Pa": 10, "log10_collisions_with_a_site_per_second": [4.5, 4.4, 4.4, 4.3], "the_whole_molecule": {"vibrations": "calculated", "entropy_of_adsorption_J_per_mol_K_at_250_C_and_1_bar": -124, "desorption": {"log10_prefactor_per_second_at_250_C": 14.7, "arrhenius_activation_energy_eV_at_250_C": {"r²SCAN+rVV10": 0.21, "optB88-vdW": 0.24, "HSE06-D3(BJ)": 0.27, "ωB97M-V": 0.23}, "log10_rate_constant_per_second": {"r²SCAN+rVV10": [12.2, 12.7, 13.0, 13.2], "rev-vdW-DF2": [12.9, "at once", "at once", "at once"], "optB88-vdW": [11.8, 12.4, 12.7, 13.0], "HSE06-D3(BJ)": [11.4, 12.0, 12.4, 12.7], "ωB97M-V": [11.8, 12.4, 12.7, 13.0], "spread": [1.5, null, null, null]}}, "log10_share_of_sites_taken_if_it_did_not_react": {"r²SCAN+rVV10": [-7.7, -8.2, -8.6, -8.8], "rev-vdW-DF2": [-8.4, -8.8, -9.1, -9.2], "optB88-vdW": [-7.4, -8.0, -8.4, -8.6], "HSE06-D3(BJ)": [-6.9, -7.6, -8.1, -8.4], "ωB97M-V": [-7.4, -8.0, -8.4, -8.6], "spread": [1.5, 1.2, 1.0, 0.8]}}, "reactions": [{"equation": "AsH₃ → AsH₂* + H*, with the H going to the face's N or O, opening one of the face's Si–N bonds", "note": "By r²SCAN+rVV10 at 450 °C its product mostly falls back, so its rate rests on the assumed further step, and would be higher if that is quicker.", "vibrations": "calculated", "over_its_transition_state_from_the_bound_molecule": {"log10_prefactor_per_second_at_250_C": 11.4, "arrhenius_activation_energy_eV_at_250_C": {"r²SCAN+rVV10": 1.82, "rev-vdW-DF2": 1.75, "optB88-vdW": 1.82, "HSE06-D3(BJ)": 1.8, "ωB97M-V": 1.95}, "log10_rate_constant_per_second": {"r²SCAN+rVV10": [-10.3, -6.1, -3.3, -1.3], "rev-vdW-DF2": [-9.4, -5.4, -2.7, -0.8], "optB88-vdW": [-10.2, -6.1, -3.3, -1.2], "HSE06-D3(BJ)": [-10.0, -5.9, -3.1, -1.1], "ωB97M-V": [-11.8, -7.3, -4.3, -2.1], "spread": [2.4, 1.9, 1.6, 1.3]}}, "log10_reverse_rate_constant_per_second": {"r²SCAN+rVV10": [-6.0, -2.5, 0.0, 1.7], "rev-vdW-DF2": [-5.6, -2.1, 0.3, 2.0], "optB88-vdW": [-6.4, -2.7, -0.3, 1.5], "HSE06-D3(BJ)": [-6.4, -2.8, -0.3, 1.5], "ωB97M-V": [-7.1, -3.3, -0.7, 1.1], "spread": [1.5, 1.2, 1.0, 0.9]}, "log10_rate_of_first_reaching_its_product_per_site_per_second": {"r²SCAN+rVV10": [-18.0, -14.4, -11.9, -10.1], "rev-vdW-DF2": [-17.8, -14.2, -11.8, -10.0], "optB88-vdW": [-17.6, -14.1, -11.6, -9.9], "HSE06-D3(BJ)": [-17.0, -13.5, -11.2, -9.5], "ωB97M-V": [-19.1, -15.3, -12.7, -10.8], "spread": [2.1, 1.8, 1.5, 1.3]}, "log10_rate_per_site_per_second_if_it_were_the_only_reaction": {"r²SCAN+rVV10": [-18.0, -14.4, -12.2, -11.8], "rev-vdW-DF2": [-17.8, -14.2, -12.2, -12.0], "optB88-vdW": [-17.6, -14.1, -11.8, -11.4], "HSE06-D3(BJ)": [-17.0, -13.5, -11.4, -11.0], "ωB97M-V": [-19.1, -15.3, -12.8, -11.9], "spread": [2.1, 1.8, 1.4, 1.0]}}, {"equation": "N–H* + AsH₃ → N–AsH₂* + H₂", "vibrations": "calculated and estimated", "over_its_transition_state_from_the_bound_molecule": {"log10_prefactor_per_second_at_250_C": 11.4, "log10_rate_constant_per_second": {"r²SCAN+rVV10": [-15.3, -10.2, -6.7, -4.2], "rev-vdW-DF2": [-13.0, -8.3, -5.1, -2.9], "optB88-vdW": [-13.3, -8.6, -5.4, -3.1], "HSE06-D3(BJ)": [-15.3, -10.2, -6.7, -4.2], "ωB97M-V": [-17.2, -11.7, -8.0, -5.3], "spread": [4.2, 3.4, 2.9, 2.4]}}, "log10_rate_per_site_per_second_if_it_were_the_only_reaction": {"r²SCAN+rVV10": [-23.0, -18.5, -15.3, -13.1], "rev-vdW-DF2": [-21.4, -17.1, -14.2, -12.1], "optB88-vdW": [-20.7, -16.6, -13.7, -11.7], "HSE06-D3(BJ)": [-22.3, -17.8, -14.8, -12.6], "ωB97M-V": [-24.6, -19.7, -16.4, -13.9], "spread": [3.9, 3.1, 2.7, 2.2]}}, {"equation": "O–H* + AsH₃ → O–AsH₂* + H₂", "vibrations": "calculated and estimated", "over_its_transition_state_from_the_bound_molecule": {"log10_prefactor_per_second_at_250_C": 11.4, "log10_rate_constant_per_second": {"r²SCAN+rVV10": [-17.9, -12.3, -8.5, -5.7], "rev-vdW-DF2": [-15.2, -10.1, -6.7, -4.2], "optB88-vdW": [-15.5, -10.4, -6.9, -4.4], "HSE06-D3(BJ)": [-17.9, -12.3, -8.5, -5.7], "ωB97M-V": [-19.7, -13.7, -9.7, -6.8], "spread": [4.5, 3.6, 3.0, 2.6]}}, "log10_rate_per_site_per_second_if_it_were_the_only_reaction": {"r²SCAN+rVV10": [-25.6, -20.5, -17.1, -14.6], "rev-vdW-DF2": [-23.7, -19.0, -15.8, -13.4], "optB88-vdW": [-22.9, -18.4, -15.2, -13.0], "HSE06-D3(BJ)": [-24.9, -19.9, -16.6, -14.1], "ωB97M-V": [-27.1, -21.7, -18.1, -15.4], "spread": [4.2, 3.3, 2.9, 2.4]}}]}, "run_times": ["placing of the adsorbate's starts, by geometry alone: 3 s on 4 vCPUs (AMD EPYC).", "relaxations with a learned potential, and not DFT, 2 runs (119 atoms): 3 to 18 s each on one shared H100.", "anneals by molecular dynamics, and relaxations with a learned potential, and not DFT, 4 runs (117 to 119 atoms): 42 to 63 s each on one shared H100.", "search for poses with the learned potential PET-MAD-S 1.6.0 and D3 (119 atoms): 2,053 s on 16 vCPUs (AMD EPYC).", "r²SCAN+rVV10 relaxation, with the learned potential PET-MAD choosing the steps, 15 runs (115 to 119 atoms): 37 to 92 s each on 16 vCPUs (AMD EPYC, Intel Xeon).", "r²SCAN+rVV10 single point, with a search for lower electronic states, 19 runs (115 to 119 atoms): 41 to 131 s each on 16 vCPUs (AMD EPYC, Intel Xeon).", "r²SCAN+rVV10 relaxation of a molecule in the DFT code, with the learned potential PET-MAD choosing the steps, 3 runs (2 to 4 atoms): 43 to 51 s each on 8 vCPUs (Intel Xeon).", "r²SCAN+rVV10 single point of a molecule in the DFT code, with a search for lower electronic states, 3 runs (2 to 4 atoms): 44 to 81 s each on 8 vCPUs (Intel Xeon).", "search for the step's paths with the learned potential PET-MAD and D3(BJ), 3 runs (119 atoms): 3,945 to 8,626 s each on 16 vCPUs (AMD EPYC, Intel Xeon).", "first guesses at the step's saddles with the learned potential PET-MAD and D3(BJ), 3 runs (119 atoms): 290 to 552 s each on 16 vCPUs (AMD EPYC, Intel Xeon).", "searches for saddles and their ends with a learned potential, and not DFT, 9 runs (119 atoms): 43 to 547 s each on one shared H100.", "turning groups about their bonds, with no energies, 3 runs: 2 to 5 s each on 4 vCPUs (AMD EPYC, Intel Xeon).", "checks of the proposed structures with the learned potential PET-MAD and D3(BJ), 3 runs (119 atoms): 107 to 395 s each on 8 vCPUs (AMD EPYC, Intel Xeon).", "r²SCAN+rVV10 search for saddles and their ends in the DFT code, with the learned potential PET-MAD choosing the steps, 3 runs (119 atoms): 564 to 1,278 s each on 32 vCPUs (AMD EPYC, Intel Xeon).", "rev-vdW-DF2 single point, with a search for lower electronic states, 4 runs (115 to 119 atoms): 35 to 86 s each on 16 vCPUs (AMD EPYC, Intel Xeon).", "optB88-vdW single point, with a search for lower electronic states, 4 runs (115 to 119 atoms): 35 to 193 s each on 16 vCPUs (AMD EPYC, Intel Xeon).", "HSE06-D3(BJ) single point, with a search for lower electronic states, 4 runs (115 to 119 atoms): 126 to 208 s each on 16 vCPUs (AMD EPYC, Intel Xeon).", "ωB97M-V single point, with a search for lower electronic states, 4 runs (115 to 119 atoms): 495 to 1,819 s each on 16 vCPUs (AMD EPYC, Intel Xeon).", "rev-vdW-DF2 single point of a molecule in the DFT code, with a search for lower electronic states, 3 runs (2 to 4 atoms): 14 to 56 s each on 8 vCPUs (AMD EPYC, Intel Xeon).", "optB88-vdW single point of a molecule in the DFT code, with a search for lower electronic states, 3 runs (2 to 4 atoms): 14 to 40 s each on 8 vCPUs (AMD EPYC, Intel Xeon).", "HSE06-D3(BJ) single point of a molecule in the DFT code, with a search for lower electronic states, 3 runs (2 to 4 atoms): 10 to 61 s each on 8 vCPUs (AMD EPYC, Intel Xeon).", "ωB97M-V single point of a molecule in the DFT code, with a search for lower electronic states, 3 runs (2 to 4 atoms): 32 to 173 s each on 8 vCPUs (AMD EPYC, Intel Xeon).", "rev-vdW-DF2 single points on 3 structures in the DFT code, with a search for lower electronic states (119 atoms): 105 s on 16 vCPUs (AMD EPYC).", "optB88-vdW single points on 3 structures in the DFT code, with a search for lower electronic states (119 atoms): 111 s on 16 vCPUs (AMD EPYC).", "HSE06-D3(BJ) single points on 3 structures in the DFT code, with a search for lower electronic states (119 atoms): 431 s on 16 vCPUs (AMD EPYC).", "ωB97M-V single points on 3 structures in the DFT code, with a search for lower electronic states (119 atoms): 6,434 s on 16 vCPUs (Intel Xeon).", "rev-vdW-DF2 single points on 4 structures in the DFT code, with a search for lower electronic states, 2 runs (119 atoms): 125 to 421 s each on 16 vCPUs (AMD EPYC, Intel Xeon).", "optB88-vdW single points on 4 structures in the DFT code, with a search for lower electronic states, 2 runs (119 atoms): 184 to 283 s each on 16 vCPUs (Intel Xeon).", "HSE06-D3(BJ) single points on 4 structures in the DFT code, with a search for lower electronic states, 2 runs (119 atoms): 1,270 to 1,643 s each on 16 vCPUs (Intel Xeon).", "ωB97M-V single points on 4 structures in the DFT code, with a search for lower electronic states, 2 runs (119 atoms): 3,165 to 4,825 s each on 16 vCPUs (Intel Xeon).", "r²SCAN+rVV10 force constants by finite differences in the DFT code, 5 runs (115 to 119 atoms): 299 to 549 s each on 16 vCPUs (AMD EPYC, Intel Xeon).", "r²SCAN+rVV10 force constants by finite differences in the DFT code (4 atoms): 274 s on 8 vCPUs (Intel Xeon)."]}